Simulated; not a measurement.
{"formula": "La3Pd4In7", "space_group": "C2/m", "property": "relaxed structure and formation energy", "method": {"name": "r²SCAN", "program": "dft", "known_error": "On alloys and other crystals with few anions or none in our tests, it missed measured formation enthalpies by 0.05 eV per atom and volumes by 1.5% on average. Its competing phases and elements may have used any of our builds. Put on one zero, their energies agreed within 0.13 meV per atom in nine of ten, but about one magnetic run in fifty ended in another state."}, "notes": ["A learned potential took the relaxation's first steps, and DFT finished it. No distortion of lower symmetry was looked for, except any that an order of spins or orbitals brings, so the crystal may be unstable against one.", "The hull is built from a list of measured and predicted phases of these elements, in the same method. Most of those were relaxed by a learned potential and then loosely by DFT, which in a few left the potential's cell as it was.", "In our tests the cohesive energies of 22 transition metals missed by 0.4 eV per atom on average, and a compound carries its elements' errors in proportion.", "The states at the Fermi level are averaged over about 0.1 eV.", "A label such as La1 counts that element's sites, in the structure's order.", "The formation energy is relative to double hcp La, fcc Pd (ferromagnetic in r²SCAN, unlike the real metal; the moments lower that metal by about 10 meV per Pd atom) and tetragonal In.", "Our list of phases has no other structure of this formula, so none was compared."], "structure": {"cell": {"a": 16.775, "b": 4.608, "c": 10.078, "beta": 123.25}, "sites": [["La", "2a", 0, 0, 0], ["La", "4i", 0.3093, 0, 0.3035], ["Pd", "4i", 0.119, 0, 0.8458], ["Pd", "4i", 0.3374, 0, 0.7197], ["In", "2c", 0, 0, 0.5], ["In", "4i", 0.1593, 0, 0.4267], ["In", "4i", 0.3184, 0, 0.9702], ["In", "4i", 0.496, 0, 0.7142]], "relaxed_in": "r²SCAN", "before_relaxation": {"source": "a calculated one from the Alexandria database", "space_group": "C2/m", "cell": {"a": 16.9, "b": 4.601, "c": 10.201, "beta": 123.39}, "sites": [["La", "2a", 0, 0, 0], ["La", "4i", 0.3099, 0, 0.3034], ["Pd", "4i", 0.1186, 0, 0.843], ["Pd", "4i", 0.3378, 0, 0.7236], ["In", "2c", 0, 0, 0.5], ["In", "4i", 0.1604, 0, 0.429], ["In", "4i", 0.318, 0, 0.9709], ["In", "4i", 0.4954, 0, 0.7145]]}}, "values": {"formation_energy_eV_per_atom": -0.758, "energy_above_hull_meV_per_atom": 9, "cohesive_energy_eV_per_atom": 3.97, "band_gap_eV": 0.0, "states_at_fermi_level_per_eV_per_atom": 0.52, "unenhanced_sommerfeld_coefficient_mJ_per_K2_per_mol_of_atoms": 1.23, "density_g_per_cm3": 8.39, "volume_Å3_per_atom": 23.27, "magnetic_order": "none", "dimensions_of_bonding": 3, "is_polar": false, "nearest_neighbours_Å": {"Pd–In": 2.69, "La–Pd": 3.13}, "neighbours": {"La1": "6 Pd (2 at 3.13 and 4 at 3.50 Å) and 10 In (2 at 3.61, 4 at 3.66 and 4 at 3.70 Å)", "La2": "4 Pd (2 at 3.28 and 2 at 3.32 Å) and 10 In at 3.32 to 3.57 Å", "Pd1": "6 In at 2.78 to 2.92 Å and 3 La (1 at 3.13 and 2 at 3.32 Å)", "Pd2": "5 In at 2.69 to 2.82 Å and 4 La (2 at 3.28 and 2 at 3.50 Å)", "In1": "2 Pd at 2.92 Å, 6 In (2 at 3.14 and 4 at 3.18 Å) and 4 La at 3.54 Å [cuboctahedron]", "In2": "3 Pd (2 at 2.75 and 1 at 2.82 Å), 5 In (1 at 3.14, 2 at 3.17 and 2 at 3.44 Å) and 4 La (1 at 3.36, 2 at 3.38 and 1 at 3.61 Å)", "In3": "4 Pd (1 at 2.71, 2 at 2.78 and 1 at 2.86 Å), 1 In at 2.99 Å and 5 La (2 at 3.32, 1 at 3.45 and 2 at 3.70 Å) [2 more In at 3.53 Å]", "In4": "3 Pd (1 at 2.69 and 2 at 2.89 Å), 5 In (1 at 2.99, 2 at 3.17 and 2 at 3.18 Å) and 4 La (1 at 3.37, 1 at 3.57 and 2 at 3.66 Å)"}, "lowest_mixture_of_other_formulas": [{"formula": "La5Pd6In11", "space_group": "Cmmm", "share_of_atoms": 0.702, "formation_energy_eV_per_atom": -0.775, "structure_is_by_analogy": true}, {"formula": "La2Pd3In4", "space_group": "Pnma", "share_of_atoms": 0.192, "formation_energy_eV_per_atom": -0.801, "structure_is_from": "OQMD"}, {"formula": "La4Pd10In21", "space_group": "C2/m", "share_of_atoms": 0.106, "formation_energy_eV_per_atom": -0.649, "structure_is_from": "the Materials Project"}], "energy_above_that_mixture_meV_per_atom": 9}, "notes_on_the_results": {"notes": ["The relaxed crystal is itself among the listed phases, one from Alexandria.", "No lower state came from starting with parallel or opposed spins."]}, "run_times": {"relaxation_and_ground_state": ["The learned potential PET-MAD, first guess at the structure, which DFT may not use (14 atoms): 15 s on 4 vCPUs (AMD EPYC).", "r²SCAN single point, 4 runs (14 atoms): from 14 s (120 k-points, light settings) to 30 s (36 k-points, spin-polarised) on 4 vCPUs (AMD EPYC), summing to 81 s.", "r²SCAN single point, 11 runs: from 9 s (14 atoms, 144 k-points, light settings) to 47 s (28 atoms, 72 k-points, spin-polarised, light settings) on 16 vCPUs (AMD EPYC), summing to 4.0 min.", "r²SCAN relaxation (14 atoms, 135 k-points, 6 steps): 23 s on 16 vCPUs (AMD EPYC).", "r²SCAN single point with band energies (14 atoms, 144 k-points, bands at 218 k-points): 29 s on 16 vCPUs (AMD EPYC).", "Together these used 84 vCPU-minutes."]}}